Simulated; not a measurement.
{"formula": "YSi3N5", "space_group": "P2_12_12_1", "property": "Seebeck coefficient against doping and temperature", "of": {"carriers": "electrons"}, "method": {"name": "Boltzmann equation at a constant relaxation time, on r²SCAN's bands with spin–orbit coupling", "program": "The DFT code and BoltzTraP2 26.3.1", "known_error": "In our only tests with gaps over 1 eV in r²SCAN, on three oxides and TiCoSb, whose gaps reach 2.2 eV, it fell short of all 14 measured coefficients, typically by a third. Our checks add no k-points between the lines that a note describes, so a value can occasionally be off by several times what they show, above all where many bands cross near an edge, as in a supercell."}, "notes": ["Each mass is that of one parabolic band with as many electrons and the same conductivity or Seebeck coefficient.", "The values without an axis are for grains of all orientations side by side.", "While one sign of carrier conducts, the coefficient depends on how the relaxation time changes with energy, and not on its length. The second set of values has scattering in proportion to the density of states, which in doped crystals missed measurements by more, nearly always falling short, and sometimes had the wrong sign.", "Doping only moves the Fermi level in the static crystal's bands, which is crude at 10²¹ per cm³. Phonon drag and polarons are left out, and whether the crystal can be so doped or so heated isn't calculated.", "The remaining notes are on the crystal's structure and ground state.", "The gap in r²SCAN is typically 20 to 30% too narrow, by our tests."], "caution": "Some of these results are doubtful; see the notes after them.", "values": {"net_doping_per_cm3": [1e+18, 1e+19, 1e+20, 1e+21], "seebeck_coefficient_microvolt_per_K": {"300 K": [-708, -510, -317, -145], "600 K": [-786, -587, -389, -193], "900 K": [-822, -624, -425, -228]}, "seebeck_coefficient_with_scattering_by_density_of_states_microvolt_per_K": {"300 K": [-593, -396, -205, -61], "600 K": [-722, -524, -328, -148], "900 K": [-793, -595, -398, -211]}, "seebeck_coefficient_by_axis_microvolt_per_K": {"a": {"300 K": [-720, -522, -329, -156], "600 K": [-793, -594, -396, -199], "900 K": [-826, -628, -429, -231]}, "b": {"300 K": [-678, -480, -288, -122], "600 K": [-778, -579, -382, -191], "900 K": [-826, -627, -429, -235]}, "c": {"300 K": [-712, -514, -321, -144], "600 K": [-782, -583, -385, -188], "900 K": [-816, -617, -419, -220]}}, "conductivity_over_relaxation_time_1e18_per_ohm_m_s": {"300 K": [0.0091, 0.09, 0.87, 7.1], "600 K": [0.0053, 0.053, 0.52, 4.7], "900 K": [0.0039, 0.039, 0.39, 3.6]}, "conductivity_over_relaxation_time_by_axis_1e18_per_ohm_m_s": {"a": {"300 K": [0.01, 0.1, 1.0, 8.6], "600 K": [0.0066, 0.066, 0.65, 5.9], "900 K": [0.005, 0.049, 0.49, 4.6]}, "b": {"300 K": [0.0058, 0.057, 0.54, 3.8], "600 K": [0.0029, 0.029, 0.28, 2.4], "900 K": [0.0021, 0.021, 0.21, 1.9]}, "c": {"300 K": [0.011, 0.11, 1.1, 9.0], "600 K": [0.0065, 0.065, 0.64, 5.7], "900 K": [0.0047, 0.046, 0.46, 4.2]}}, "fermi_level_above_the_conduction_band_bottom_eV": {"300 K": [-0.14, -0.08, -0.02, 0.05], "600 K": [-0.36, -0.24, -0.12, 0.01], "900 K": [-0.6, -0.42, -0.24, -0.05]}, "conductivity_mass_in_electron_masses": {"300 K": [3.1, 3.1, 3.2, 4.0], "600 K": [5.3, 5.3, 5.4, 6.0], "900 K": [7.2, 7.2, 7.3, 7.9]}, "seebeck_mass_in_electron_masses": {"300 K": [5.3, 5.3, 5.4, 5.8], "600 K": [4.8, 4.8, 4.8, 4.5], "900 K": [4.2, 4.2, 4.2, 4.0]}, "highest_power_factor_over_relaxation_time_1e10_W_per_m_K2_s": {"300 K": 15, "600 K": 17, "900 K": 19}, "doping_at_that_power_factor_per_cm3": {"300 K": 7e+20, "600 K": 1e+21, "900 K": 1e+21}, "seebeck_coefficient_at_that_power_factor_microvolt_per_K": {"300 K": -167, "600 K": -193, "900 K": -228}, "gap_of_these_bands_eV": 4.32}, "structure": {"cell": {"a": 4.715, "b": 7.74, "c": 11.158}, "sites": [["Y", "4a", 0.0034, 0.0536, 0.3201], ["Si", "4a", 0.0039, 0.7914, 0.5824], ["Si", "4a", 0.0318, 0.6626, 0.8354], ["Si", "4a", 0.0412, 0.9634, 0.0399], ["N", "4a", 0.0782, 0.8431, 0.9163], ["N", "4a", 0.1812, 0.8819, 0.1693], ["N", "4a", 0.183, 0.7045, 0.6994], ["N", "4a", 0.2048, 0.4782, 0.9002], ["N", "4a", 0.2275, 0.1452, 0.9839]], "relaxed_in": "r²SCAN", "starting_structure": "a guess, made by putting other elements into another crystal's structure, and relaxing or resizing it with learned potentials"}, "ground_state": {"method": "r²SCAN", "program": "dft", "energy_above_hull_meV_per_atom": 31, "magnetic_order": "none"}, "notes_on_the_results": {"notes": ["The bands have a gap of 4.32 eV, against a gap of 4.32 eV without spin–orbit coupling.", "Within 0.3 eV of their bottom, the conduction bands have minima at a point near k = (0.31, 0, 0) (2 valleys), at a point near k = (0, 0.42, 0) (one valley, in one spin–orbit branch, 0.03 eV higher), at a point near k = (0.3, 0, 0) (2 valleys, 0.06 eV higher), at the zone-boundary point k = (0, 0.5, 0) (one valley, 0.06 eV higher) and further off at other points. Here k is in the reciprocal axes of the conventional cell. Valleys with a barrier of under 15 meV between them count as one. Where the coupling parts the spins, a valley that is named for a point may lie beside it. Where two bands cross, the interpolation can make the crossing look like a valley.", "The sums count the calculated bands' states within 1.2 eV of the band edges, with BoltzTraP2's limit on the Fermi function's argument (fd._FD_XMAX) set to 60. For the second set, our script finds the mean squared velocity at each energy in bins of 0.005 meV, on up to eight randomly shifted k-meshes.", "BoltzTraP2 interpolated the bands from 277 k-points that symmetry leaves distinct, and misses further points near the edges by about 2 meV. The crystal's lattice planes lie up to 11.2 Å apart, so each k-point near a band edge was put on a line of 12 across the zone, at right angles to those planes. As a check, the sums were repeated with lines of half as many, and with a Fourier series that is smoother from one line to the next, each time with other random shifts. That changes the given tables of Seebeck coefficients and conductivities by 5% or less, with a coefficient's size taken as at least 86 μV/K and at most 500.", "The highest power factor is sought among the dopings of 10¹⁷ to 10²¹ per cm³ that give the coefficient the carriers' own sign, and leave the Fermi level within 0.5 eV of the gap. At 600 and 900 K it is still rising at one of those limits."]}, "run_times": {"this_property": ["r²SCAN+SOC single point with band energies, 3 runs (36 atoms, 30 k-points): from 32 s (bands at 14 k-points) to 1.9 min (bands at 102 k-points) on 16 vCPUs (AMD EPYC), summing to 3.3 min.", "r²SCAN+SOC single point with band energies (36 atoms, 30 k-points, bands at 173 k-points): 7.0 min on 16 vCPUs (Intel Xeon).", "BoltzTraP2, band interpolation and Boltzmann transport, 3 runs (36 atoms, 48 bands): from 20 s to 32 s (both of those: 277 irreducible k-points) on 4 vCPUs (AMD EPYC), summing to 81 s.", "BoltzTraP2, band interpolation and search for valleys (36 atoms, 48 bands, 110 irreducible k-points): 4 s on 4 vCPUs (AMD EPYC).", "Together these used 2.9 vCPU-hours."]}}